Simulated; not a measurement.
{"step": "H2O* + O* → 2 OH*", "covered_by": "CO*, 10 in the cell, or 9.8 a nm²", "face": "Ru(0001)", "about": "Part of a network of reactions for the thermal atomic layer deposition of Ru on itself. The slab was cut from the crystal at rev-vdW-DF2's lattice (a = 2.711, c = 4.276 Å), and is 6.4 Å thick, with its lowest 50% of atoms held. In rev-vdW-DF2's tests of this slab with Cl, CO and an adatom, a finer k-mesh than the energies' moved an energy of adsorption by up to 0.01 eV (0.5%), a wider cell (where the site was the same) by 0.01 eV (0.6%), and more held layers by 0.07 eV (3.3%), where the percentages are of those energies' mean size.", "method": "Plane-wave PAW DFT in our DFT code. rev-vdW-DF2 made the structures and vibrations, from starts that learned potentials proposed, and r²SCAN+rVV10, optB88-vdW and RPBE are single points on those structures. optB88-vdW is close kin to rev-vdW-DF2, so their agreement shows little. RPBE has no dispersion, so it binds large fragments too weakly, to the slab and to each other. A star marks what is adsorbed. Energies are electronic, with no zero-point energy unless they say so. PET-MAD ran with D3 dispersion. The slab is Ru64, with its lowest 32 atoms held, in a cell of 1.02 nm² by 22.5 Å, with a dipole correction. Its k-mesh is 2×2 shifted for structures and 3×3 shifted for energies, which are extrapolated from a Gaussian smearing of 0.2 eV. Each energy had a search for lower electronic states. rev-vdW-DF2's also tested for a magnet, and the other methods have spin only where it found one. In a bond or a structure the slab's atoms are marked (s) and the layer's (l), and z is from the slab's highest atom under the layer alone. Atoms count as bonded within 1.22 times the sum of their covalent radii plus 0.1 Å, and hollows of different stacking aren't told apart. Wavenumbers are with the slab held still, so by the reduced mass the stretch of a bond to one of its atoms is too low, by up to about half where that atom is much the lighter. The layer is held still too, so the stretch of a heavy atom's bond to one of its light atoms can be several times too low. The layer's copies are spectators, and whatever the equation names is added to them. Every structure has that same count, which stay whole on the slab but are arranged anew, and its energy is taken against the layer alone, as its own search arranged it, which needn't be the lowest way. What is added can squeeze the spectators into the rest of a small cell, which can cost more than on a wide face at this coverage. Only a metal atom that is added, bare or in a complex, may bond to spectators, and not if one of its ligands is their like. Any other bond to one counts as another species, and so as another step. Whether such a layer would form, or last at a process's temperature, isn't tested here. Each reactant and product is at its lowest found, in a cell of its own with the whole layer.", "the_layer_alone_in_rev-vdW-DF2": {"copies_by_their_bonds": {"C to 3 Ru": 7, "C to 1 Ru": 3}}, "search": "The learned potential PET-MAD began 18 scans and 40 guesses with the bonds half made, tried tops in 64 further arrangements of the spectators, and refined the lowest. DFT tried 3 of its lowest paths, and a lower one may exist. Moves between sites, of the spectators too, are taken to be faster than the step.", "known_errors": ["Against 15 barriers of small molecules on Ru, Rh, Ir and NiAl, derived from measurements (three are those of functionals that match molecular beams, one of them RPBE), the mean absolute error was 0.41 eV (46% of the mean size) in rev-vdW-DF2, 0.50 (55%) in r²SCAN+rVV10, 0.35 (39%) in optB88-vdW and 0.16 (18%) in RPBE. On average rev-vdW-DF2 put the 7 from the gas 0.56 eV (77%) too low, the 5 splittings on the surface 0.29 eV (31%) too low and the 3 recombinations 0.28 eV (22%) too high. In rev-vdW-DF2, 29 differences between them of over 0.2 eV (0.87 on average) were 58% off, and 86% had the right sign. So rev-vdW-DF2 missed our pass mark (0.2 eV and 25%, with differences under 50% off and 85% right in sign). RPBE met it. Trends between faces are barely tested. No measured case had a halogen, a precursor or a large ligand, or was on Mo or a silicide.", "That check is of clean faces. Among spectators only two values were checked, water's binding among O on Ru and CO's barrier to burning among O on Rh (with 0.44 of a layer, against the measured 0.5), and the mean absolute error was 0.18 eV (20% of the mean size) in rev-vdW-DF2, 0.33 (37%) in r²SCAN+rVV10, 0.18 (21%) in optB88-vdW and 0.27 (30%) in RPBE. These are too few for a pass.", "A lower arrangement may exist. A fragment that is no step's reactant has seldom had such a start.", "Of 161 random states and tops on covered faces, a search twice as long from another seed found one lower by over 0.1 eV for 29 (18%), by 1.12 eV at most, and only a higher one for 25. It found one for 1 of the 2 that had none.", "In 14 random cases with no spin in the narrower cells, VASP's r²SCAN+rVV10 gave the saddles' heights over their two ends within 0.008 eV of this program's on average (1.0% of their mean size), and 0.04 eV at worst."], "outcome": "The top is a saddle that was converged on DFT's forces, with a negative curvature along its mode. DFT relaxations from its two sides gave the structures before and after it. Those could stop at 0.05 eV/Å, so either may be a shelf and no true minimum.", "top_above_the_reactants_eV": {"covered": {"rev-vdW-DF2": 0.64, "r²SCAN+rVV10": 0.68, "optB88-vdW": 0.68, "RPBE": 0.67, "range": "0.04 eV, 6% of their mean size (0.04 eV without RPBE)"}, "clean": {"rev-vdW-DF2": 0.53, "r²SCAN+rVV10": 0.61, "optB88-vdW": 0.54, "RPBE": 0.57}}, "top_above_the_products_eV": {"covered": {"rev-vdW-DF2": 0.51, "r²SCAN+rVV10": 0.7, "optB88-vdW": 0.57, "RPBE": 0.43, "range": "0.27 eV, 49% of their mean size (0.19 eV without RPBE)"}, "clean": {"rev-vdW-DF2": 0.33, "r²SCAN+rVV10": 0.43, "optB88-vdW": 0.33, "RPBE": 0.18}}, "reaction_energy_eV": {"covered": {"rev-vdW-DF2": 0.13, "r²SCAN+rVV10": -0.02, "optB88-vdW": 0.11, "RPBE": 0.25, "range": "0.27 eV, 212% of their mean size (0.15 eV without RPBE)", "signs": "too near zero to tell"}, "clean": {"rev-vdW-DF2": 0.2, "r²SCAN+rVV10": 0.18, "optB88-vdW": 0.21, "RPBE": 0.39}}, "rise_of_the_top_from_the_clean_face_eV": {"rev-vdW-DF2": 0.13, "r²SCAN+rVV10": 0.14, "optB88-vdW": 0.13, "RPBE": 0.61, "range": "0.48 eV, 190% of their mean size (0.01 eV without RPBE)", "signs": "agree"}, "rates": {"about": "By transition-state theory, at kT/h over the highest in free energy of the top and the two sides, with no tunnelling, diffusion or count of equivalent paths. Where two fragments meet, a constant is per site, and is to be multiplied by both coverages. The adsorbate's atoms vibrate harmonically on a rigid slab, with imaginary modes and those under 50 cm⁻¹ raised to that, which understates the entropy of what is loosely bound. They leave out the layer's own vibrations and the entropy of its arrangements.", "°C": [200, 300, 400], "forward": {"rev-vdW-DF2_zero_point_change_to_the_top_eV": -0.1, "rev-vdW-DF2_prefactor_over_the_top_at_300_°C_per_s": "4.7e+12", "log10_rate_constant_per_s": {"rev-vdW-DF2": [7.0, 8.0, 8.7], "r²SCAN+rVV10": [6.6, 7.6, 8.4], "optB88-vdW": [6.5, 7.6, 8.4], "RPBE": [6.6, 7.7, 8.4], "range": [0.5, 0.4, 0.3], "range_without_RPBE": [0.5, 0.4, 0.3]}}, "backward": {"rev-vdW-DF2_zero_point_change_to_the_top_eV": -0.05, "rev-vdW-DF2_prefactor_over_the_top_at_300_°C_per_s": "3.6e+12", "log10_rate_constant_per_s": {"rev-vdW-DF2": [7.7, 8.5, 9.1], "r²SCAN+rVV10": [5.6, 6.8, 7.6], "optB88-vdW": [7.0, 7.9, 8.6], "RPBE": [8.5, 9.2, 9.7], "range": [2.9, 2.4, 2.1], "range_without_RPBE": [2.1, 1.7, 1.5]}}}, "in_rev-vdW-DF2": {"apart": {"H2O*": "O to 1 Ru", "O*": "O to 3 Ru", "OH*": "O to 3 Ru"}, "along_the_path": {"before": {"eV_against_the_top_on_the_structures_mesh": -0.57, "parting_O1–H2_Å": 0.98, "forming_H2–O4_Å": 2.25, "bonded": "O to 1 Ru; O to 3 Ru"}, "top": {"eV_against_the_top_on_the_structures_mesh": 0.0, "parting_O1–H2_Å": 1.42, "forming_H2–O4_Å": 1.09, "bonded": "O to 1 Ru; O to 2 Ru"}, "after": {"eV_against_the_top_on_the_structures_mesh": 0.0, "parting_O1–H2_Å": 1.56, "forming_H2–O4_Å": 1.04, "bonded": "O to 1 Ru; O to 2 Ru"}}, "at_the_top": {"bonds_to_the_slab_Å": {"O1–Ru(s)": [2.03], "O4–Ru(s)": [2.06, 2.07]}, "own_bonds_Å": {"O1–H3": 0.98, "H2–O4": 1.09}, "bader_charge_e": -0.82, "bader_charges_e": {"O1": -1.04, "H2": 0.61, "H3": 0.57, "O4": -0.96}, "work_function_eV": {"the_layer_alone": 6.91, "with_it": 6.83}, "wavenumbers_cm-1": "196i 183 226 315 420 475 524 809 956 1222 1758 3606", "to_the_nearest_spectators_Å": ["H3–O(l) 2.36", "O1–C(l) 2.99", "O4–C(l) 3.02"], "structure_Å": "O1 0.00 0.00 1.94; H2 -0.05 -1.41 1.98; H3 -0.70 0.43 2.47; O4 -0.04 -2.40 1.51; Ru(s) -0.05 0.28 -0.08; Ru(s) 1.25 -2.09 -0.07; Ru(s) -1.35 -2.09 -0.07; O(l) -2.63 1.76 2.68; C(l) 2.42 1.71 1.54; C(l) -2.83 -1.23 1.41"}}, "run_times": ["a search for a fragment's layers with the learned potential PET-MAD (104 atoms): 2,716 s on 16 vCPUs (AMD EPYC).", "anneals by molecular dynamics, and relaxations with a learned potential, and not DFT (84 atoms): 67 s on one shared H100.", "relaxations with a learned potential, and not DFT (84 atoms): 2 s on one shared H100.", "rev-vdW-DF2 relaxation of a slab in our DFT code, 4 runs (84 atoms): 60 to 220 s each on 16 vCPUs (AMD EPYC, Intel Xeon).", "rev-vdW-DF2 single point on a slab in our DFT code, with a search for lower electronic states, 3 runs (84 to 88 atoms): 22 to 371 s each on 16 vCPUs (AMD EPYC, Intel Xeon).", "a search for a fragment's poses with the learned potential PET-MAD (67 atoms): 61 s on 16 vCPUs (AMD EPYC).", "a search for a step's saddles with the learned potential PET-MAD, 2 runs (68 to 88 atoms): 672 to 681 s each on 16 vCPUs (AMD EPYC).", "a search for a fragment's poses among spectators with the learned potential PET-MAD (87 atoms): 357 s on 16 vCPUs (Intel Xeon).", "rev-vdW-DF2 search for a saddle and its ends in our DFT code, with the learned potential PET-MAD choosing the steps (88 atoms): 756 s on 16 vCPUs (AMD EPYC).", "r²SCAN+rVV10 single point on a slab in our DFT code, with a search for lower electronic states, 2 runs (84 to 88 atoms): 129 to 137 s each on 16 vCPUs (AMD EPYC).", "optB88-vdW single point on a slab in our DFT code, with a search for lower electronic states, 2 runs (84 to 88 atoms): 42 to 75 s each on 16 vCPUs (AMD EPYC, Intel Xeon).", "RPBE single point on a slab in our DFT code, with a search for lower electronic states, 2 runs (84 to 88 atoms): 32 to 94 s each on 16 vCPUs (AMD EPYC, Intel Xeon).", "rev-vdW-DF2 force constants of an adsorbate by finite differences in our DFT code (88 atoms): 569 s on 16 vCPUs (Intel Xeon)."]}